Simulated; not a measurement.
{"formula": "GeTaF7", "space_group": "P2_1/m", "property": "refractive index and optical absorption", "method": {"name": "r²SCAN+rVV10 by independent particles, moved to HSE06's gap, without excitons, local fields, phonons or spin–orbit coupling", "program": "dft", "known_error": "In our tests on 54 crystals with direct gaps over 1.2 eV, it missed the refractive index measured below the gap by 3% on average, while Abbe numbers were about a quarter too high, and absorption near the edge was often only half the measured."}, "notes": ["Local fields would lower the index and the absorption most for light polarised perpendicular to its layers. In our tests on four layered semiconductors, that index less the one within the layers was 0.2 to 0.6 too high, so a large birefringence may be half the real one, and a small one many times too small or of the wrong sign.", "The onsets share the error of HSE06's gap. We have no test on such crystals, and in our tests on other compounds of early transition metals HSE06 was usually wider than the measured gap, mostly an edge of absorption, by 0.4 to 1.0 eV.", "Coordinates of k are in the reciprocal axes of the conventional cell.", "The remaining notes are on the crystal's structure and ground state.", "The gap of a halide in r²SCAN+rVV10 is typically 25 to 35% too narrow, by our tests."], "caution": "Some of these results are doubtful; see the notes after them.", "structure": {"cell": {"a": 4.964, "b": 7.149, "c": 6.554, "beta": 92.58}, "sites": [["Ge", "2e", 0.1206, 0.25, 0.1687], ["Ta", "2e", 0.5538, 0.25, 0.6975], ["F", "2e", 0.3775, 0.25, 0.3977], ["F", "2e", 0.4289, 0.25, 1.0021], ["F", "2e", 0.8414, 0.25, 0.5228], ["F", "4f", 0.2088, 0.5635, 0.1592], ["F", "4f", 0.3137, 0.0485, 0.6944]], "relaxed_in": "r²SCAN+rVV10", "starting_structure": "a guess, made by putting other elements into another crystal's structure, and relaxing or resizing it with learned potentials"}, "values": {"refractive_index_at_long_wavelengths": 1.69, "electronic_permittivity": 2.84, "refractive_index_at_589_nm": 1.71, "refractive_index_at_589_nm_by_polarisation": {"nearly perpendicular to the ab plane": 1.68, "at 6° from a": 1.71, "along b": 1.73}, "birefringence_at_long_wavelengths": 0.042, "birefringence_at_589_nm": 0.045, "abbe_number": 43, "onset_of_direct_absorption_at_1_per_μm_eV": 5.91, "onset_above_band_gap_eV": 0.04, "onset_of_direct_absorption_at_10_per_μm_eV": 6.03, "direct_absorption_at_589_nm_per_μm": 0, "efficiency_of_an_ideal_solar_cell_0.5_μm_thick_by_direct_absorption_percent": 0.0}, "ground_state": {"method": "r²SCAN+rVV10", "program": "dft", "energy_above_hull_meV_per_atom": 5, "magnetic_order": "none"}, "notes_on_the_results": {"notes": ["Every transition is moved up by 1.00 eV, which makes the least direct gap 5.91 eV, as in HSE06. The band gap in HSE06 is 5.87 eV, and without phonons nothing is absorbed between the two.", "The transition across r²SCAN+rVV10's least direct gap, at a point near k = (0.26, 0, −0.31), is weak: its Kane energy 2|p|²/m is 0.32 eV, as a mean over polarisations. The first transition at that point whose mean Kane energy is 1 eV or more lies 1.17 eV higher.", "Some polarisation reaches 1 per μm at 5.91 eV, and at 6.02 eV all of them do, a spread of 0.11 eV. The first polarisation lies along b and the last at 18° from c, 90° apart.", "Up to 13 eV, the mean ε₂, smoothed by 0.1 eV, has peaks of 1.4 at 6.2 eV, 3.4 at 7.0 eV, 4.1 at 8.4 eV and 2.9 at 10.0 eV.", "Spin–orbit coupling, which is left out, narrows the least direct gap by 0.06 eV, and may move the onsets by as much."]}, "run_times": {"this_property": ["HSE06 single point with band energies (18 atoms, 24 k-points, bands at 6 k-points): 15 s on 16 vCPUs (AMD EPYC).", "r²SCAN+rVV10 single point with independent-particle optics (18 atoms, 72 k-points, 36-point k-mesh for the optics, 138 bands, k·p interpolation between the k-points): 48 s on 4 vCPUs (AMD EPYC).", "r²SCAN+rVV10 single point with independent-particle optics (18 atoms, 72 k-points, 1 k-point for the optics, 44 empty bands): 29 s on 4 vCPUs (AMD EPYC).", "Together these used 9.1 vCPU-minutes."]}}